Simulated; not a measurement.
{"series": "A free film of tetragonal (P4₂/nmc) HfO2 with (112) faces, 8 layers of cations thick, at its crystal's own lattice, with n × (HF taken up) on each face of the cell", "what_changes": "the number n", "about": "These values are gathered from the members' own records, and the series may have further members that aren't given here. A pair of members is compared in the methods that have both. The methods disagree on it if two put it in opposite orders, each by more than any stated margin, and it's otherwise too close to tell if one is within that margin. Signs are counted likewise. A percentage is null where the mean size is within the margin. Agreement between methods doesn't show that they're right.", "quantities": [{"quantity": "the mean surface energy of its two faces, against free HF at 0 K, in J/m²", "methods_and_checks": ["Single points, in VASP unless another code is named, on r²SCAN+rVV10 structures that the learned potential PET-MAD searched, at 0 K with static nuclei. One-shot HSE06 is HSE06's energy and levels on r²SCAN+rVV10's orbitals, without self-consistency. It hasn't been checked against measurements. A search with twice the effort, from another seed, found a lower form, by over 0.02 J/m², in 3 of 34 films with an ending or moved ions that keep their phase. The largest gain was 0.09 J/m², or 8% of their mean surface energy. The records give the forms so found, but a film with no such start may have missed as much."], "members": [{"member": "n = 1", "note": "A film that we count as having left this phase is 0.21 J/m² lower in r²SCAN+rVV10. Any faces with which it leaves its phase are passed over, so its faces needn't be those that it has at other thicknesses. The bare film that its change counts from is only metastable, 0.30 J/m² over one that has left the phase, in r²SCAN+rVV10.", "r²SCAN+rVV10": 0.677, "r²SCAN": 0.432, "PBEsol": 0.411, "LDA": 0.568, "one-shot HSE06": 0.328, "HSE06": 0.325}, {"member": "n = 3", "note": "A film that we count as having left this phase is 0.31 J/m² lower in r²SCAN+rVV10. Any faces with which it leaves its phase are passed over, so its faces needn't be those that it has at other thicknesses. The bare film that its change counts from is only metastable, 0.30 J/m² over one that has left the phase, in r²SCAN+rVV10.", "r²SCAN+rVV10": -0.942, "r²SCAN": -1.074, "PBEsol": -0.957, "LDA": -1.127, "one-shot HSE06": -0.971}], "agreement": {"margin": 0.02, "all methods": {"on_each_member's_sign": {"agree": 2, "disagree": 0}, "on_each_pair's_order": {"agree": 1, "disagree": 0}}, "r²SCAN against r²SCAN+rVV10": {"on_each_member's_sign": {"agree": 2, "disagree": 0}, "on_each_pair's_order": {"agree": 1, "disagree": 0}, "mean_difference": -0.189, "mean_absolute_difference_as_percent_of_the_mean_size": 23.3, "mean_absolute_difference_in_changes_between_members_as_percent_of_their_mean_size": 7.0}, "PBEsol against r²SCAN+rVV10": {"on_each_member's_sign": {"agree": 2, "disagree": 0}, "on_each_pair's_order": {"agree": 1, "disagree": 0}, "mean_difference": -0.141, "mean_absolute_difference_as_percent_of_the_mean_size": 17.4, "mean_absolute_difference_in_changes_between_members_as_percent_of_their_mean_size": 15.5}, "LDA against r²SCAN+rVV10": {"on_each_member's_sign": {"agree": 2, "disagree": 0}, "on_each_pair's_order": {"agree": 1, "disagree": 0}, "mean_difference": -0.147, "mean_absolute_difference_as_percent_of_the_mean_size": 18.2, "mean_absolute_difference_in_changes_between_members_as_percent_of_their_mean_size": 4.7}, "one-shot HSE06 against r²SCAN+rVV10": {"on_each_member's_sign": {"agree": 2, "disagree": 0}, "on_each_pair's_order": {"agree": 1, "disagree": 0}, "mean_difference": -0.189, "mean_absolute_difference_as_percent_of_the_mean_size": 23.3, "mean_absolute_difference_in_changes_between_members_as_percent_of_their_mean_size": 19.8}}}, {"quantity": "the film's energy over the compound's usual crystal, against free HF at 0 K, in meV per cation", "methods_and_checks": ["Single points, in VASP unless another code is named, on r²SCAN+rVV10 structures that the learned potential PET-MAD searched, at 0 K with static nuclei. One-shot HSE06 is HSE06's energy and levels on r²SCAN+rVV10's orbitals, without self-consistency. It hasn't been checked against measurements. A search with twice the effort, from another seed, found a lower form, by over 0.02 J/m², in 3 of 34 films with an ending or moved ions that keep their phase. The largest gain was 0.09 J/m², or 8% of their mean surface energy. The records give the forms so found, but a film with no such start may have missed as much."], "members": [{"member": "n = 1", "note": "A film that we count as having left this phase is 0.21 J/m² lower in r²SCAN+rVV10. Any faces with which it leaves its phase are passed over, so its faces needn't be those that it has at other thicknesses. The bare film that its change counts from is only metastable, 0.30 J/m² over one that has left the phase, in r²SCAN+rVV10.", "r²SCAN+rVV10": 319.7, "r²SCAN": 270.0, "PBEsol": 251.4, "LDA": 275.7, "one-shot HSE06": 248.6, "HSE06": 247.0}, {"member": "n = 3", "note": "A film that we count as having left this phase is 0.31 J/m² lower in r²SCAN+rVV10. Any faces with which it leaves its phase are passed over, so its faces needn't be those that it has at other thicknesses. The bare film that its change counts from is only metastable, 0.30 J/m² over one that has left the phase, in r²SCAN+rVV10.", "r²SCAN+rVV10": -139.6, "r²SCAN": -157.3, "PBEsol": -136.8, "LDA": -205.1, "one-shot HSE06": -120.1}], "agreement": {"margin": 3.0, "all methods": {"on_each_member's_sign": {"agree": 2, "disagree": 0}, "on_each_pair's_order": {"agree": 1, "disagree": 0}}, "r²SCAN against r²SCAN+rVV10": {"on_each_member's_sign": {"agree": 2, "disagree": 0}, "on_each_pair's_order": {"agree": 1, "disagree": 0}, "mean_difference": -33.7, "mean_absolute_difference_as_percent_of_the_mean_size": 14.7, "mean_absolute_difference_in_changes_between_members_as_percent_of_their_mean_size": 7.0}, "PBEsol against r²SCAN+rVV10": {"on_each_member's_sign": {"agree": 2, "disagree": 0}, "on_each_pair's_order": {"agree": 1, "disagree": 0}, "mean_difference": -32.8, "mean_absolute_difference_as_percent_of_the_mean_size": 15.5, "mean_absolute_difference_in_changes_between_members_as_percent_of_their_mean_size": 15.5}, "LDA against r²SCAN+rVV10": {"on_each_member's_sign": {"agree": 2, "disagree": 0}, "on_each_pair's_order": {"agree": 1, "disagree": 0}, "mean_difference": -54.8, "mean_absolute_difference_as_percent_of_the_mean_size": 23.8, "mean_absolute_difference_in_changes_between_members_as_percent_of_their_mean_size": 4.7}, "one-shot HSE06 against r²SCAN+rVV10": {"on_each_member's_sign": {"agree": 2, "disagree": 0}, "on_each_pair's_order": {"agree": 1, "disagree": 0}, "mean_difference": -25.8, "mean_absolute_difference_as_percent_of_the_mean_size": 19.7, "mean_absolute_difference_in_changes_between_members_as_percent_of_their_mean_size": 19.7}}}, {"quantity": "the film's gap, in eV", "methods_and_checks": ["Single points, in VASP unless another code is named, on r²SCAN+rVV10 structures that the learned potential PET-MAD searched, at 0 K with static nuclei. One-shot HSE06 is HSE06's energy and levels on r²SCAN+rVV10's orbitals, without self-consistency. The crystals' ionisation energies in HSE06, one-shot or self-consistent, against 9 from photoemission on oxides and GaN: 7% off on average (our mark is 10%), and 3 are too large in size; the changes between them are 71% off (mark 50%), and 24 of 27 go the right way. This missed our marks. A search with twice the effort, from another seed, found a lower form, by over 0.02 J/m², in 3 of 34 films with an ending or moved ions that keep their phase. The largest gain was 0.09 J/m², or 8% of their mean surface energy. The records give the forms so found, but a film with no such start may have missed as much. With hydrogen on the faces, the levels depend on which of several nearly tied arrangements is lowest. In 33 of our first 94 watered films with several forms, those within 0.1 eV of each other differed by over 0.5 eV in the vacuum's step, and by up to 1.9 eV, or 30% of an ionisation energy. One-shot gaps are wider than self-consistent ones by 10% in TiO2, 32% in CeO2, and within 5% of them in our other compounds that had both."], "members": [{"member": "n = 1", "note": "A film that we count as having left this phase is 0.21 J/m² lower in r²SCAN+rVV10. Any faces with which it leaves its phase are passed over, so its faces needn't be those that it has at other thicknesses. The bare film that its change counts from is only metastable, 0.30 J/m² over one that has left the phase, in r²SCAN+rVV10.", "r²SCAN+rVV10": 4.88, "one-shot HSE06": 6.15, "HSE06": 6.02}, {"member": "n = 3", "note": "A film that we count as having left this phase is 0.31 J/m² lower in r²SCAN+rVV10. Any faces with which it leaves its phase are passed over, so its faces needn't be those that it has at other thicknesses. The bare film that its change counts from is only metastable, 0.30 J/m² over one that has left the phase, in r²SCAN+rVV10.", "r²SCAN+rVV10": 5.22, "one-shot HSE06": 6.5}], "agreement": {"margin": 0.05, "all methods": {"on_each_member's_sign": {"agree": 2, "disagree": 0}, "on_each_pair's_order": {"agree": 1, "disagree": 0}}, "one-shot HSE06 against r²SCAN+rVV10": {"on_each_member's_sign": {"agree": 2, "disagree": 0}, "on_each_pair's_order": {"agree": 1, "disagree": 0}, "mean_difference": 1.28, "mean_absolute_difference_as_percent_of_the_mean_size": 25.2, "mean_absolute_difference_in_changes_between_members_as_percent_of_their_mean_size": 2.9}}}, {"quantity": "the crystal's ionisation energy through the film's faces, as their mean, in eV", "methods_and_checks": ["Single points, in VASP unless another code is named, on r²SCAN+rVV10 structures that the learned potential PET-MAD searched, at 0 K with static nuclei. One-shot HSE06 is HSE06's energy and levels on r²SCAN+rVV10's orbitals, without self-consistency. The crystals' ionisation energies in HSE06, one-shot or self-consistent, against 9 from photoemission on oxides and GaN: 7% off on average (our mark is 10%), and 3 are too large in size; the changes between them are 71% off (mark 50%), and 24 of 27 go the right way. This missed our marks. A search with twice the effort, from another seed, found a lower form, by over 0.02 J/m², in 3 of 34 films with an ending or moved ions that keep their phase. The largest gain was 0.09 J/m², or 8% of their mean surface energy. The records give the forms so found, but a film with no such start may have missed as much. With hydrogen on the faces, the levels depend on which of several nearly tied arrangements is lowest. In 33 of our first 94 watered films with several forms, those within 0.1 eV of each other differed by over 0.5 eV in the vacuum's step, and by up to 1.9 eV, or 30% of an ionisation energy. One-shot gaps are wider than self-consistent ones by 10% in TiO2, 32% in CeO2, and within 5% of them in our other compounds that had both."], "members": [{"member": "n = 1", "note": "A film that we count as having left this phase is 0.21 J/m² lower in r²SCAN+rVV10. Any faces with which it leaves its phase are passed over, so its faces needn't be those that it has at other thicknesses. The bare film that its change counts from is only metastable, 0.30 J/m² over one that has left the phase, in r²SCAN+rVV10.", "r²SCAN+rVV10": 8.73, "one-shot HSE06": 9.44, "HSE06": 9.54}, {"member": "n = 3", "note": "A film that we count as having left this phase is 0.31 J/m² lower in r²SCAN+rVV10. Any faces with which it leaves its phase are passed over, so its faces needn't be those that it has at other thicknesses. The bare film that its change counts from is only metastable, 0.30 J/m² over one that has left the phase, in r²SCAN+rVV10.", "r²SCAN+rVV10": 7.92, "one-shot HSE06": 8.64}], "agreement": {"margin": 0.05, "all methods": {"on_each_member's_sign": {"agree": 2, "disagree": 0}, "on_each_pair's_order": {"agree": 1, "disagree": 0}}, "one-shot HSE06 against r²SCAN+rVV10": {"on_each_member's_sign": {"agree": 2, "disagree": 0}, "on_each_pair's_order": {"agree": 1, "disagree": 0}, "mean_difference": 0.715, "mean_absolute_difference_as_percent_of_the_mean_size": 8.6, "mean_absolute_difference_in_changes_between_members_as_percent_of_their_mean_size": 1.2}}}, {"quantity": "the energy of the change from the bare film, against free HF at 0 K, in eV for each (HF taken up)", "methods_and_checks": ["Single points, in VASP unless another code is named, on r²SCAN+rVV10 structures that the learned potential PET-MAD searched, at 0 K with static nuclei. One-shot HSE06 is HSE06's energy and levels on r²SCAN+rVV10's orbitals, without self-consistency. It hasn't been checked against measurements. A search with twice the effort, from another seed, found a lower form, by over 0.02 J/m², in 3 of 34 films with an ending or moved ions that keep their phase. The largest gain was 0.09 J/m², or 8% of their mean surface energy. The records give the forms so found, but a film with no such start may have missed as much."], "members": [{"member": "n = 1", "note": "A film that we count as having left this phase is 0.21 J/m² lower in r²SCAN+rVV10. Any faces with which it leaves its phase are passed over, so its faces needn't be those that it has at other thicknesses. The bare film that its change counts from is only metastable, 0.30 J/m² over one that has left the phase, in r²SCAN+rVV10.", "r²SCAN+rVV10": -3.202, "r²SCAN": -3.183, "PBEsol": -2.934, "LDA": -3.052, "one-shot HSE06": -3.098, "HSE06": -3.091}, {"member": "n = 3", "note": "A film that we count as having left this phase is 0.31 J/m² lower in r²SCAN+rVV10. Any faces with which it leaves its phase are passed over, so its faces needn't be those that it has at other thicknesses. The bare film that its change counts from is only metastable, 0.30 J/m² over one that has left the phase, in r²SCAN+rVV10.", "r²SCAN+rVV10": -2.292, "r²SCAN": -2.2, "PBEsol": -2.013, "LDA": -2.299, "one-shot HSE06": -2.016}], "agreement": {"margin": 0.03, "all methods": {"on_each_member's_sign": {"agree": 2, "disagree": 0}, "on_each_pair's_order": {"agree": 1, "disagree": 0}}, "r²SCAN against r²SCAN+rVV10": {"on_each_member's_sign": {"agree": 2, "disagree": 0}, "on_each_pair's_order": {"agree": 1, "disagree": 0}, "mean_difference": 0.0555, "mean_absolute_difference_as_percent_of_the_mean_size": 2.0, "mean_absolute_difference_in_changes_between_members_as_percent_of_their_mean_size": 8.0}, "PBEsol against r²SCAN+rVV10": {"on_each_member's_sign": {"agree": 2, "disagree": 0}, "on_each_pair's_order": {"agree": 1, "disagree": 0}, "mean_difference": 0.273, "mean_absolute_difference_as_percent_of_the_mean_size": 10.0, "mean_absolute_difference_in_changes_between_members_as_percent_of_their_mean_size": 1.2}, "LDA against r²SCAN+rVV10": {"on_each_member's_sign": {"agree": 2, "disagree": 0}, "on_each_pair's_order": {"agree": 1, "disagree": 0}, "mean_difference": 0.0715, "mean_absolute_difference_as_percent_of_the_mean_size": 2.9, "mean_absolute_difference_in_changes_between_members_as_percent_of_their_mean_size": 17.3}, "one-shot HSE06 against r²SCAN+rVV10": {"on_each_member's_sign": {"agree": 2, "disagree": 0}, "on_each_pair's_order": {"agree": 1, "disagree": 0}, "mean_difference": 0.19, "mean_absolute_difference_as_percent_of_the_mean_size": 6.9, "mean_absolute_difference_in_changes_between_members_as_percent_of_their_mean_size": 18.9}}}, {"quantity": "the mean surface stress, in N/m", "methods_and_checks": ["Single points, in VASP unless another code is named, on r²SCAN+rVV10 structures that the learned potential PET-MAD searched, at 0 K with static nuclei. One-shot HSE06 is HSE06's energy and levels on r²SCAN+rVV10's orbitals, without self-consistency. It hasn't been checked against measurements. A search with twice the effort, from another seed, found a lower form, by over 0.02 J/m², in 3 of 34 films with an ending or moved ions that keep their phase. The largest gain was 0.09 J/m², or 8% of their mean surface energy. The records give the forms so found, but a film with no such start may have missed as much."], "members": [{"member": "n = 1", "note": "A film that we count as having left this phase is 0.21 J/m² lower in r²SCAN+rVV10. Any faces with which it leaves its phase are passed over, so its faces needn't be those that it has at other thicknesses. The bare film that its change counts from is only metastable, 0.30 J/m² over one that has left the phase, in r²SCAN+rVV10.", "r²SCAN+rVV10": 0.45}, {"member": "n = 3", "note": "A film that we count as having left this phase is 0.31 J/m² lower in r²SCAN+rVV10. Any faces with which it leaves its phase are passed over, so its faces needn't be those that it has at other thicknesses. The bare film that its change counts from is only metastable, 0.30 J/m² over one that has left the phase, in r²SCAN+rVV10.", "r²SCAN+rVV10": -0.18}]}]}